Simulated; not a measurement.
{"formula": "La5Sn3", "space_group": "I4/mcm", "property": "surface energy and work function", "of": {"face": "(1 1 0)", "terminations": ["La2Sn2, with 2 La at 1.83 Å beneath it as cut", "2 La, with Sn at 1.08 Å beneath it as cut"]}, "method": {"name": "r²SCAN on a slab", "program": "dft", "known_error": "In our r²SCAN tests on four faces of Fe and Ni, work functions were 0.25 to 1.0 eV too low, and Fe's mean surface energy matched measurement; other magnets' are untested."}, "notes": ["The slab was started in the crystal's magnetic order, and no other was tried at the face.", "The surface stress is rough: in our test on one face of a metal, it went from 0.8 to 1.9 N/m with the mesh and the thickness.", "The moments are sizes, for each element's outermost atoms, however deep those lie. Each is within a sphere whose radius is about 0.4 of its atom's shortest bond, so a change in that bond at the face changes the value by that alone.", "The cut breaks 17.0 La–La (3.66 to 4.14 Å) and 17.0 La–Sn (3.33 to 3.74 Å) bonds per nm², for the two new faces together.", "The slab's two sides differ, so its energy and stress are their means, and any pair of numbers is in the order of the terminations.", "The slab is bare and stoichiometric. A learned potential (PET-OMat) chose its cut and starting positions, from which r²SCAN relaxed it, with its middle held. A reconstruction may have been missed, and no other thickness was tried.", "The values leave out spin–orbit coupling.", "The remaining notes are on the crystal's structure and ground state.", "r²SCAN can give a metal moments that are too large, or that the real one lacks, and can choose the wrong order."], "values": {"mean_surface_energy_J_per_m2": 0.9, "work_function_eV": [3.25, 2.88], "mean_tensile_surface_stress_averaged_over_directions_N_per_m": 0.7, "outer_atoms_move_out_from_slab_middle_A": [{"Sn": -0.38, "La": 0.03}, {"La": -0.13}], "moment_within_spheres_of_topmost_atoms_μB": [{"La": 0.31}, {"La": 0.13}], "their_moment_within_spheres_in_the_crystal_μB": [{"La": 0.37}, {"La": 0.3}]}, "structure": {"cell": {"a": 12.849, "c": 6.47}, "sites": [["La", "4b", 0, 0.5, 0.25], ["La", "16k", 0.0833, 0.2152, 0], ["Sn", "4a", 0, 0, 0.25], ["Sn", "8h", 0.1602, 0.6602, 0]], "relaxed_in": "r²SCAN", "starting_structure": "a calculated one from the Materials Project", "slab": {"atoms": 32, "thickness_A": 18.2, "surface_cell": {"a": 6.47, "b": 9.64, "gamma": 70.4}}}, "ground_state": {"method": "r²SCAN", "program": "dft", "energy_above_hull_meV_per_atom": 0, "magnetic_order": "ferromagnetic"}, "notes_on_the_results": {"notes": ["Another cut of this face gives 0.97 J/m², as the mean of its two sides."]}, "run_times": {"this_property": ["The learned potential PET-OMat, first guess at the structure, which DFT may not use (16 atoms): 9 s on 4 vCPUs (AMD EPYC).", "The learned potential PET-OMat, screening and relaxations of candidate slabs, 3 runs (at most 96 atoms): from 42 s (1 face) to 4.5 min (12 faces) on 16 vCPUs, summing to 6.4 min.", "r²SCAN relaxation in a fixed cell, 5 runs (spin-polarised, cell with vacuum): from 3.0 min (32 atoms, 18 k-points, 6 steps) to 18 min (64 atoms, 12 k-points, 7 steps) on 16 vCPUs (AMD EPYC), summing to 37 min.", "r²SCAN single point, 9 runs (spin-polarised): from 3.0 min (32 atoms, 45 k-points, cell with vacuum) to 11 min (64 atoms, 27 k-points, cell with vacuum) on 16 vCPUs (AMD EPYC), summing to 51 min.", "Together these used 25 vCPU-hours.", "These runs were for 5 cuts of its faces together."]}}